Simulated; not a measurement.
{"formula": "Rb2TiTeSeS", "space_group": "C2/m", "property": "orbital make-up of the electronic states", "method": {"name": "r²SCAN+rVV10, with Löwdin's projections of the states", "program": "our DFT code", "known_error": "In our tests on 61 crystals, our DFT code and VASP agreed within 0.05 eV on a centre and 1 point on a share nine times in ten, but another choice of orbitals often changes a share by 10 to 60% of itself, and typically moves a centre by 0.1 eV, or by 0.3 for an early metal's d and 0.7 for a metal's p."}, "notes": ["Our DFT code projects the states on free atoms' orbitals, made orthogonal by Löwdin's method, and our own script averages over energy, so counts and shares are approximate.", "A shell's centre is the mean energy of the middle 80% of its filled states, over all its element's atoms, and its marks are the means around their 10% and 90% points. Its count includes its share of the bonds, so a formally empty shell has one too.", "Energies are from the valence-band top, and states are counted down to −17 eV. A shell may have gaps between its marks, so its centre is a mean and needn't be a level. Weight in a distant band can pull a mark far out, and the centre too.", "The shares of the highest filled and the lowest empty state are means over any states that are degenerate with them. Those within 0.3 eV can differ, since a flatter band nearby can outweigh that state.", "The rest of the states lies in shells that aren't named, such as most elements' outer s, or in no orbital, as between the atoms. Most metals' empty p shells aren't projected on, so their neighbours' counts and shares take in part of that weight.", "These states are calculated without spin–orbit coupling, which would split Rb 4p, Se 4p and Te 5p.", "The remaining notes are on the crystal's structure and ground state.", "Without spin–orbit coupling, a narrow gap in r²SCAN+rVV10 of a compound of Sb, Te, Hg or Tl can be too wide as well as too narrow."], "structure": {"cell": {"a": 13.895, "b": 7.224, "c": 10.152, "beta": 124.1}, "sites": [["Rb", "4i", 0.0722, 0, 0.3644], ["Rb", "4i", 0.2918, 0, 0.1579], ["Ti", "4i", 0.3799, 0, 0.8215], ["Te", "4i", 0.3846, 0, 0.573], ["Se", "4g", 0, 0.2462, 0], ["S", "4i", 0.2048, 0, 0.7724]], "relaxed_in": "r²SCAN+rVV10", "starting_structure": "a calculated one from the Open Quantum Materials Database"}, "values": {"filled_shells": {"Rb 4p": {"electrons_per_atom": 6.0, "centre_eV": -10.59, "lower_mark_eV": -10.8, "upper_mark_eV": -10.3}, "Ti 3d": {"electrons_per_atom": 2.7, "centre_eV": -1.95, "lower_mark_eV": null, "upper_mark_eV": -0.9}, "Te 5s": {"electrons_per_atom": 1.8, "centre_eV": -9.37, "lower_mark_eV": -10.2, "upper_mark_eV": -9.1}, "Te 5p": {"electrons_per_atom": 4.8, "centre_eV": -0.87, "lower_mark_eV": -1.9, "upper_mark_eV": -0.2}, "Se 4p": {"electrons_per_atom": 4.8, "centre_eV": -2.35, "lower_mark_eV": -3.3, "upper_mark_eV": -1.0}, "S 3p": {"electrons_per_atom": 4.9, "centre_eV": -1.83, "lower_mark_eV": -2.5, "upper_mark_eV": -0.9}}, "shares_within_0.3_eV_of_the_valence_band_top_percent": {"Te 5p": 71, "Se 4p": 12, "S 3p": 7, "Ti 3d": 6, "the rest": 3}, "shares_within_0.3_eV_of_the_conduction_band_bottom_percent": {"Ti 3d": 85, "Se 4p": 3, "S 3p": 2, "Te 5p": 2, "the rest": 8}, "shares_of_the_highest_filled_state_percent": {"Te 5p": 75, "Se 4p": 14, "Ti 3d": 8, "S 3p": 1, "the rest": 2}, "shares_of_the_lowest_empty_state_percent": {"Ti 3d": 86, "Se 4p": 3, "S 3p": 2, "Te 5p": 1, "the rest": 7}}, "ground_state": {"method": "r²SCAN+rVV10", "program": "our DFT code", "energy_above_hull_meV_per_atom": 63, "magnetic_order": "none"}, "notes_on_the_results": {"notes": ["Part of Ti 3d lies far down, among the s bands, which pull its lower mark down to −5.2 eV, so that isn't given as a value.", "The highest energy at which Rb 4p holds most of the states is −10.25 eV, and the next band begins 0.75 eV above that.", "The remaining notes are on the crystal's structure and ground state.", "The crystal's relaxation began in space group P-1 with 12 atoms in the primitive cell, and ended within 0.03 Å of the higher symmetry of space group C2/m."]}, "run_times": {"this_property": ["Our DFT code, r²SCAN+rVV10 single point with density of states (12 atoms, 48 k-points, 504-point k-mesh for the density of states): 91 s on 16 vCPUs (Intel Xeon)."]}}